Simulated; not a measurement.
{"formula": "FeO", "space_group": "P2_1/m", "property": "relaxed structure and ground state", "method": {"name": "optB86b-vdW", "program": "VASP 6.6.1", "in_general": "The crystal is relaxed with density functional theory in VASP, a plane-wave PAW code, using optB86b-vdW, a nonlocal van der Waals functional, with spin. DFT starts from a learned potential's guess (PET-MAD or PET-OMat) where that lies near the starting structure, and from the starting structure too where the guess goes far. A few collinear magnetic orders are tried wherever a moment survives, and the relaxation keeps the starting symmetry unless such an order lowers it. All this is at 0 K, for perfectly ordered crystals, without zero-point energy, spin–orbit coupling or a Hubbard U. VASP gives the energies, forces and stresses, and our own optimiser moves the atoms and the cell, with the stress corrected for the finite cutoff.", "caveats": ["This functional's exchange is a GGA's, which makes a magnetic insulator's gap far too narrow, or closes it. In our test rev-vdW-DF2 gave NiCl₂ 1.0 eV, where HSE06 gave 4.2.", "The ground state's runs didn't search the filling of the open d or f shell, so a state of lower energy, perhaps with a gap, may have been missed.", "Real wüstite lacks some of its Fe. This is ideal FeO, starting from the slightly rhombohedral cell that was measured at 10 K."]}, "notes": ["This functional's exchange is a GGA's, which makes a magnetic insulator's gap far too narrow, or closes it. In our test rev-vdW-DF2 gave NiCl₂ 1.0 eV, where HSE06 gave 4.2."], "caution": "Some of these results are doubtful; see the notes after them.", "values": {"volume_Å3_per_atom": 9.5, "density_g_per_cm3": 6.28, "band_gap_eV": 0.0, "magnetic_order": "antiferromagnetic", "net_spin_moment_μB_per_formula_unit": 0.0, "largest_atomic_spin_moment_μB": 3.28}, "structure": {"cell": {"a": 3.011, "b": 2.919, "c": 4.352, "beta": 96.33}, "sites": [["Fe", "2e", 0.2001, 0.25, 0.2149], ["O", "2e", 0.2845, 0.25, 0.7246]], "relaxed_in": "optB86b-vdW", "starting_structure": "a measured one from the Crystallography Open Database", "before_relaxation": {"space_group": "R-3m", "cell": {"a": 3.037, "c": 7.553}, "sites": [["Fe", "3a", 0, 0, 0], ["O", "3b", 0, 0, 0.5]]}}, "measured": ["The calculation began from the structure of COD 9002669 (Fjellvåg et al., American Mineralogist 87, 347, 2002)."], "notes_on_the_results": {"notes": ["Relaxed FeO: space group P2_1/m, 4 atoms in the primitive cell, 9.50 Å³ per atom, 6.28 g/cm³", "The crystal began in space group R-3m with 2 atoms in the primitive cell, and lost some of that symmetry.", "Neighbours: Fe has 6 O at 2.10 to 2.20 Å and 2 Fe at 2.57 Å [FeO₆ octahedron, angles 83 to 106°]. O has 6 Fe at 2.10 to 2.20 Å.", "Elemental Fe couldn't be calculated in optB86b-vdW, so there is no formation energy.", "Magnetism: antiferromagnetic, with no net moment. Spins are parallel out to 3.10 Å, and opposed in all of the Fe–Fe pairs at 3.22 Å and in all at 3.25 Å. The spins form (001) layers 1.9 to 2.5 Å apart, two up and two down. The pairs that O bridges at over 140° are Fe–O–Fe at 4.19 Å (166°), all parallel; and Fe–O–Fe at 4.35 Å (167°), all opposed. The moments within atomic spheres, whose radii are about 0.4 of each atom's shortest bond and so grow with it, are Fe ±3.28, O ±0.22 μB.", "This is the lowest state found from 13 collinear starts. On one structure from earlier in the search, far from the final one, rougher runs with fewer k-points give the states these energies in meV per Fe, by the share of Fe–Fe pairs that are opposed: none at 2.91 Å, all at 3.10 Å and all at 4.25 Å, −67; none at 2.91 Å, half at 3.10 Å and half at 4.25 Å, −51; parallel, 0; this order (1/3 at 2.91 Å, 1/3 at 3.10 Å and 1/3 at 4.25 Å), +18.8. With each relaxed and with the full k-points, this state lies 55 meV per Fe below parallel spins. The order that is lowest in the list ends 25 meV per Fe above this one. It seems to lack the change of structure that this one has. So that difference may be no coupling of the spins, and the pattern of the opposed spins is in doubt. The list leaves out further states, from +45 up.", "This order ends lower than in the list, after a relaxation that strains the crystal by up to 3.2% and shifts atoms by up to 0.21 Å.", "Parallel spins gain 26 meV per Fe by a distortion that changes the crystal's symmetry, to which an opposed order led, and the comparison allows for that.", "Band gap (optB86b-vdW): none, so it is a metal. The density of states at the Fermi level, averaged over about 0.1 eV, is 0.51 per eV per atom."], "on_the_method": {"caveats": ["The order that is lowest in the list ends 25 meV per Fe above this one. It seems to lack the change of structure that this one has. So that difference may be no coupling of the spins, and the pattern of the opposed spins is in doubt."]}}, "run_times": {"this_calculation": ["VASP, optB86b-vdW single point, 21 runs: from 11 s (2 atoms, 9×9×9 k-mesh, light settings) to 4.4 min (8 atoms, 540 k-points, spin-polarised) on 16 vCPUs, summing to 18 min.", "The learned potential PET-OMat, finite-difference Hessian to precondition DFT's relaxation, 12 runs: from 5 s (2 atoms) to 12 s (8 atoms) on 4 vCPUs, summing to 1.9 min.", "VASP, optB86b-vdW relaxation, 12 runs (spin-polarised): from 2.4 min (4 atoms, 540 k-points, 3 steps) to 63 min (8 atoms, 540 k-points, 13 steps) on 16 vCPUs, summing to 2.8 h.", "VASP, optB86b-vdW single point with band energies (8 atoms, 540 k-points, bands at 416 k-points, spin-polarised): 9.5 min on 16 vCPUs (AMD EPYC).", "Together these used 52 vCPU-hours."]}}